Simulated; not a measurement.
{"formula": "Ag3Au12Al", "space_group": "P4/mmm", "property": "relaxed structure and formation energy", "method": {"name": "r²SCAN", "program": "dft", "known_error": "On alloys and other crystals with few anions or none in our tests, it missed measured formation enthalpies by 0.05 eV per atom and volumes by 1.5% on average. Its competing phases and elements may have used any of our builds. Put on one zero, their energies agreed within 0.13 meV per atom in nine of ten, but about one magnetic run in fifty ended in another state."}, "notes": ["A learned potential took the relaxation's first steps, and DFT finished it. No distortion of lower symmetry was looked for, except any that an order of spins or orbitals brings, so the crystal may be unstable against one.", "The values with spin–orbit coupling rest on a further run, with no atom moved. All the others leave it out.", "The hull is built from a list of measured and predicted phases of these elements, in the same method. Most of those were relaxed by a learned potential and then loosely by DFT, which in a few left the potential's cell as it was.", "In our tests the cohesive energies of 22 transition metals missed by 0.4 eV per atom on average, and a compound carries its elements' errors in proportion.", "The states at the Fermi level are averaged over about 0.1 eV.", "A label such as Ag1 counts that element's sites, in the structure's order.", "The formation energy is relative to fcc Ag, fcc Au and fcc Al.", "Our list of phases has no other structure of this formula, so none was compared."], "structure": {"cell": {"a": 4.113, "c": 16.315}, "sites": [["Ag", "1a", 0, 0, 0], ["Ag", "2g", 0, 0, 0.2515], ["Au", "1c", 0.5, 0.5, 0], ["Au", "1d", 0.5, 0.5, 0.5], ["Au", "2h", 0.5, 0.5, 0.2522], ["Au", "4i", 0, 0.5, 0.1259], ["Au", "4i", 0, 0.5, 0.38], ["Al", "1b", 0, 0, 0.5]], "relaxed_in": "r²SCAN", "before_relaxation": {"source": "a calculated one from the Alexandria database", "space_group": "P4/mmm", "cell": {"a": 4.186, "c": 16.245}, "sites": [["Ag", "1a", 0, 0, 0], ["Ag", "2g", 0, 0, 0.2519], ["Au", "1c", 0.5, 0.5, 0], ["Au", "1d", 0.5, 0.5, 0.5], ["Au", "2h", 0.5, 0.5, 0.253], ["Au", "4i", 0, 0.5, 0.1262], ["Au", "4i", 0, 0.5, 0.3805], ["Al", "1b", 0, 0, 0.5]]}}, "values": {"formation_energy_eV_per_atom": -0.09, "energy_above_hull_meV_per_atom": 19, "cohesive_energy_eV_per_atom": 3.42, "band_gap_eV": 0.0, "states_at_fermi_level_per_eV_per_atom": 0.29, "unenhanced_sommerfeld_coefficient_mJ_per_K2_per_mol_of_atoms": 0.69, "density_g_per_cm3": 16.33, "volume_Å3_per_atom": 17.25, "magnetic_order": "none", "formation_energy_with_spin_orbit_eV_per_atom": -0.094, "band_gap_with_spin_orbit_eV": 0.0, "states_at_fermi_level_with_spin_orbit_per_eV_per_atom": 0.31, "dimensions_of_bonding": 3, "is_polar": false, "nearest_neighbours_Å": {"Au–Al": 2.84, "Au–Au": 2.84, "Ag–Au": 2.9}, "neighbours": {"Ag1 and Ag2": "12 Au at 2.90 to 2.94 Å [cuboctahedron]", "Au1, Au3 and Au4": "8 Au at 2.91 to 2.93 Å and 4 Ag at 2.90 to 2.91 Å [cuboctahedron]", "Au2": "8 Au at 2.84 Å and 4 Al at 2.91 Å [cuboctahedron]", "Au5": "8 Au (2 at 2.84, 4 at 2.91 and 2 at 2.93 Å), 2 Al at 2.84 Å and 2 Ag at 2.94 Å [cuboctahedron]", "Al": "12 Au (8 at 2.84 and 4 at 2.91 Å) [cuboctahedron]"}, "lowest_mixture_of_other_formulas": [{"formula": "AgAu3", "space_group": "Pm-3m", "share_of_atoms": 0.583, "formation_energy_eV_per_atom": -0.06, "structure_is_from": "the Materials Project"}, {"formula": "Au4Al", "space_group": "P2_13", "share_of_atoms": 0.312, "formation_energy_eV_per_atom": -0.212, "structure_is_from": "the Materials Project"}, {"formula": "Ag2Au3", "space_group": "P4/m", "share_of_atoms": 0.104, "formation_energy_eV_per_atom": -0.071, "structure_is_from": "OQMD"}], "energy_above_that_mixture_meV_per_atom": 19}, "notes_on_the_results": {"notes": ["The relaxed crystal is itself among the listed phases, one from Alexandria.", "No lower state came from starting with parallel spins."]}, "run_times": {"relaxation_and_ground_state": ["The learned potential PET-MAD, first guess at the structure, which DFT may not use (16 atoms): 11 s on 4 vCPUs (AMD EPYC).", "r²SCAN single point, 4 runs (16 atoms): from 18 s (32 k-points, spin-polarised) to 39 s (144 k-points, spin-polarised, light settings) on 4 vCPUs (Intel Xeon), summing to 1.9 min.", "r²SCAN single point (16 atoms, 768 k-points): 32 s on 16 vCPUs (Intel Xeon).", "r²SCAN relaxation (16 atoms, 243 k-points, 6 steps): 14 s on 16 vCPUs (Intel Xeon).", "r²SCAN single point with band energies (16 atoms, 196 k-points, bands at 103 k-points): 20 s on 16 vCPUs (Intel Xeon).", "r²SCAN single point with density of states (16 atoms, 98 k-points, 784-point k-mesh for the density of states): 23 s on 16 vCPUs (Intel Xeon).", "r²SCAN+SOC single point with density of states (16 atoms, 98 k-points, 784-point k-mesh for the density of states): 91 s on 16 vCPUs (Intel Xeon).", "Together these used 56 vCPU-minutes."]}}